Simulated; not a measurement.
{"defect": "a vacancy of O", "passivant": "N", "place": "0.0 Å into the amorphous Al₂O₃ from interface 1, orthorhombic Hf₀.₅Zr₀.₅O₂(100) under amorphous Al₂O₃", "stack": "orthorhombic Hf₀.₅Zr₀.₅O₂(100) on amorphous Al₂O₃", "series": ["the passivants of one O vacancy (at O149, a vacancy of O) in a stack of orthorhombic Hf₀.₅Zr₀.₅O₂(100) on amorphous Al₂O₃, by the passivant"], "model": "The clean cell has 285 atoms and is 11.3 × 11.3 Å in the plane. It repeats 13 Å of orthorhombic Hf₀.₅Zr₀.₅O₂ and 11 Å of amorphous Al₂O₃, with no vacuum. The periodic stack has 13 Å of orthorhombic Hf₀.₅Zr₀.₅O₂(100), at its own lattice, and 11 Å of amorphous Al₂O₃, with two abrupt interfaces and no hydrogen. The crystal's longest axis is normal to the interfaces, so it is polarised along them, and not across them. The glass was melted and quenched between the crystal's faces, with springs to keep the crystal whole, on the learned potential NEP89, and then annealed on the learned potential PET-MAD, while a restraint kept the layers from polarising along the normal. This one was chosen from 8 that r²SCAN relaxed, by their energies, gaps, built-in fields and odd coordinations. It was made with Hf, of which Zr then replaced half, in an ordered pattern. r²SCAN aged it by keeping whichever of 322 local disturbances lowered it, and relaxed its atoms and its period. The disorder of so small a cell leaves a built-in field of about 0.3 V/nm in the orthorhombic Hf₀.₅Zr₀.₅O₂, in r²SCAN. It is one model of many possible local structures.", "method": "Plane-wave PAW DFT in our DFT code, with waves that fade out about a cutoff of 510 eV and end at 561, the one k-point (¼, ¼, ¼) and 0.01 eV of Gaussian smearing. The meta-GGA r²SCAN and the screened hybrid HSE06 each relaxed all the atoms, at a fixed lattice. The learned potential PET-MAD, which knows no charge, relaxed 48 starts of the bare defect and 48 with the passivant, and proposed their forms. Rough neutral single points, and then the relaxed states' orbitals, suggested which charges could be stable with the Fermi level between about 0.0 and 5.8 eV on HSE06's scale below. No charge past ±4 was tried, nor past ±2 in a cell that differs from the clean one only by an O atom or an added H. This case is an exception, as its search went on to +5. r²SCAN relaxed the likeliest forms, and any that were built by rule, with the charge +2, +1, 0, −1 or −2 when bare and +5, +4, +3, +2, +1, 0, −1, −2 or −3 with the passivant. In each charge that the bare defect or the passivated one held, it also relaxed any new form among the lowest two that another learned potential found from those forms and 32 or more distortions. For the bare and the passivated defect that search had two rounds, whose starts and forms are counted together, repeats included. The second had more and other distortions, and handed up to twice as many forms to r²SCAN. HSE06 relaxed the lowest of them, and further starts. Each charge's lowest state was then solved again with a free spin and a search for lower electronic states. A charge counts only if it stays at the defect, and its periodic images are removed by this study's own solution of Komsa and Pasquarello's model for layered dielectrics. The single points are only of the charges that HSE06 holds. So small a cell can't show a shallow level. A layer's band edges are calculated apart, in the same functional on a k-mesh, and lined up by the potential at its inner atoms. They are the bulk material's, and lack a thin layer's confinement, though a monolayer's are those of the lone sheet. A crystal's have r²SCAN's shift from spin–orbit coupling, which nothing else has, and a glass's lie in the tails of its bands. No energy has vibrations or temperature.", "known_errors": "Against 10 measured activation energies of H₂'s reaction with dangling bonds and of the H's loss, with zero-point terms, HSE06 was 0.35 eV off on average (16% of their size). That missed our marks, but beat predicting no change between like cases. The others' mean misses were: HISS 0.36 eV (17%), r²SCAN 0.39 eV (18%). At the Si and Ge of a channel, its barriers counted from H₂ in the gas were on average 0.33 eV too low (21%), and its energies to free an H atom 0.48 eV too high (18%). Some of the measured barriers count from H₂ dissolved in the oxide, which could move that first error by 0.1 eV (6%) either way. Those are all in Si, SiGe, SiC or SiO₂, and no other material's, passivant's or step's energy was checked. r²SCAN's anharmonic X–H stretches were on average 2.6% from 12 measured ones, some of them on free surfaces. That failed our check, as it did no better between like cases than predicting no change. Against 10 measured levels of dangling bonds at Si and SiC under SiO₂, HSE06 was 0.58 eV off on average (28% of the gap). That failed our check, as it did no better between like cases than predicting no change. On Si its +1/0 levels were on average 0.31 eV too low (28%), and its 0/−1 levels 0.13 eV too high (12%). On SiC those of a C adatom over a second-layer C, which may not be the measured centre, were 2.01 eV too high (62%). Against 46 measured levels of main-group defects in bulk crystals, placed in the middle of such stacks' channels, HSE06 gave a value for 43, and was 0.13 eV off on average (7% of the gap). That missed our marks, but beat predicting no change between like cases. Against 24 measured levels of transition metals placed likewise, HSE06 was 0.18 eV off on average (13% of the gap). That passed our check. Against 9 measured levels in insulators, which are less surely assigned, HSE06 gave a value for 7, and was 0.54 eV off on average (8% of the insulator's calculated gap), mostly too low. That missed our marks, but beat predicting no change between like cases. Against 36 measured valence offsets at insulators, HSE06 was 0.73 eV off on average (36% of their size), mostly too low. That missed our marks, but beat predicting no change between like cases. HSE06's isotropic hyperfine couplings were a median of 22% from 9 measured ones. That missed our marks, but beat predicting no change between like cases. A 4×4 k-mesh moved r²SCAN's formation energies of seven defects by up to 0.03 eV (about 1%) in a stack on Si that is 12 Å wide, and a Si vacancy's by 0.18 eV (about 5%) in one of 11 Å. The search for forms had one round unless the method says two, and it can miss a lower one, above all in a glass. After one round, a harder search put some charge over 0.1 eV lower in r²SCAN in 18 of 70 random defects, by 0.55 eV on average (19% of those formation energies) and up to 1.3. After two, a third round did so in 8 of 50 others, by 0.47 eV on average (23% of those formation energies) and up to 1.0. A state with fewer than two unpaired electrons had our DFT code's light search for lower electronic states, and its standard one lowered none of 180 such states. In 139 defects, VASP's r²SCAN levels on the same structures differed by 0.02 eV on average (0.8% of the first layer's HSE06 gap). In 73 cases drawn at random, a wider search from another seed found a passivated form over 0.1 eV lower in r²SCAN for 21, by up to 3.44 eV (74% of its binding energy). In 69 cases, VASP's r²SCAN binding energy on the same structures differed by 0.03 eV on average (0.5%).", "notes": ["In HSE06 the valence band of amorphous Al₂O₃ reaches into the gap of orthorhombic Hf₀.₅Zr₀.₅O₂, to 0.33 eV, so a level or a Fermi level under that lies in that band.", "Bare: In r²SCAN the search found a lower electronic state for charge −2, whose energy is given without a relaxation of its own.", "Bare: No vacancy was annealed. An ionic glass can close up around an ionised one, so charge +2 may reach lower forms, which would raise its levels. In two bulk cells of amorphous IGZO, anneals gained 0.5 to 0.9 eV, though much of that may have been the glass's own ageing.", "Bare: A level within about 1 eV of an edge of amorphous Al₂O₃ may be that of a carrier which the glass traps by itself, beside the defect.", "Bare: At a level outside the gap of orthorhombic Hf₀.₅Zr₀.₅O₂, one of the two charges would in time give its carrier to those bands. It stays at the defect here, since this thin cell's gap is wider or its own atoms hold it.", "With the passivant: In HSE06 these atoms have left their sites in the clean stack, by up to 1.7 Å: in charge +5, N286 and O271; in charge +4, O271. The energies and levels of such a charge include that rearrangement.", "With the passivant: In charge +3 the atoms ended in different forms in HSE06 and r²SCAN, so part of their difference is one of structure.", "With the passivant: A level within about 1 eV of an edge of amorphous Al₂O₃ may be that of a carrier which the glass traps by itself, beside the defect.", "With the passivant: In charge +5 it lies 1.1 Å into the amorphous Al₂O₃ from interface 1, orthorhombic Hf₀.₅Zr₀.₅O₂(100) under amorphous Al₂O₃.", "With the passivant: In r²SCAN charge +3 has another spin than in HSE06."], "conventions": "Edges, levels and orbitals count from each functional's own valence edge of orthorhombic Hf₀.₅Zr₀.₅O₂, where that layer comes nearest to the bare defect. A built-in field makes that edge vary with depth, which moves any energy that changes the charge. A binding energy is what it takes to remove the passivant, and a reaction energy is negative where passivation gives energy off. An energy at an edge or at mid-gap has the Fermi level there in orthorhombic Hf₀.₅Zr₀.₅O₂, and each defect in its lowest held charge. Atoms keep their numbers in the clean stack, added ones follow those, and z runs across the layers. Each near atom is at its periodic image nearest the defect, so a bond may cross the cell's edge. An IAO charge is an atom's charge in our DFT code's intrinsic atomic orbitals.", "band_edges_eV": {"HSE06": {"orthorhombic Hf₀.₅Zr₀.₅O₂": {"valence": 0.0, "conduction": 5.57}, "amorphous Al₂O₃": {"valence": 0.33, "conduction": 5.77}}, "HISS": {"orthorhombic Hf₀.₅Zr₀.₅O₂": {"valence": 0.0, "conduction": 6.44}, "amorphous Al₂O₃": {"valence": 0.33, "conduction": 6.84}}, "TASK": {"orthorhombic Hf₀.₅Zr₀.₅O₂": {"valence": 0.0, "conduction": 5.2}, "amorphous Al₂O₃": {"valence": 0.44, "conduction": 6.56}}, "r²SCAN": {"orthorhombic Hf₀.₅Zr₀.₅O₂": {"valence": 0.0, "conduction": 4.45}, "amorphous Al₂O₃": {"valence": 0.42, "conduction": 4.79}}, "G₀W₀ from HSE06, in the bulk crystal, on HSE06's scale, with no like correction to the defect's levels": {"known_error": "G₀W₀'s edges aren't shown to be better than the hybrids'. It has no vertex terms or vibrations, its gap of Si is 1.41 eV, or 26% over the 1.12 measured at room temperature, and a start from r²SCAN made seven crystals' gaps 6 to 15% narrower.", "orthorhombic Hf₀.₅Zr₀.₅O₂": {"valence": -0.77, "conduction": 5.62}}}, "binding_energy_eV": {"against a free N atom": {"with both in charge +2": {"HSE06": 1.73, "HISS": 1.51, "r²SCAN": 1.76}, "with both in charge +1": {"HSE06": 4.08, "HISS": 3.88, "r²SCAN": 4.09}, "with both in charge 0": {"HSE06": 6.18, "HISS": 6.23, "r²SCAN": 6.38}, "with both in charge −1": {"HSE06": 9.02, "HISS": 9.05, "r²SCAN": 9.14}, "at the valence edge": {"HSE06": 6.14, "HISS": 7.37, "r²SCAN": 3.5}, "at mid-gap": {"HSE06": 3.36, "HISS": 2.59, "r²SCAN": 4.17}, "at the conduction edge": {"HSE06": 9.02, "HISS": 9.05, "r²SCAN": 9.1}}}, "reaction_energy_at_mid-gap_eV": {"exchanging atoms with N₂ molecules": {"HSE06": 1.54, "HISS": 2.1, "r²SCAN": 0.61}, "from NH₃, giving off 3/2 H₂": {"HSE06": 2.66, "HISS": 3.32, "r²SCAN": 1.6}}, "effect on the gap of orthorhombic Hf₀.₅Zr₀.₅O₂": {"bare, it has a deep level in the gap; with the passivant, it has a deep level in the gap, though the search didn't reach charge +7, which may be lower": ["HSE06", "HISS", "TASK", "r²SCAN"]}, "lowest_held_charges_as_the_Fermi_level_rises_through_that_gap": {"bare": {"HSE06": ["+2", "+1", "0", "−1"], "HISS": ["+2", "+1", "0", "−1"], "TASK": ["+2", "+1", "0", "−1"], "r²SCAN": ["+2", "+1", "0"]}, "passivated": {"HSE06": ["+5", "+4", "+2", "+1", "0", "−1"], "HISS": ["+5", "+4", "+2", "+1", "0", "−1"], "TASK": ["+5", "+4", "+2", "+1", "0", "−1"], "r²SCAN": ["+5", "+4", "+2", "+1", "0", "−1"]}}, "charge_transition_levels_eV": {"bare": {"+2/+1": {"HSE06": 4.23, "HISS": 4.88, "TASK": 3.91, "r²SCAN": 3.41}, "+1/0": {"HSE06": 4.49, "HISS": 5.24, "TASK": 4.13, "r²SCAN": 3.74}, "0/−1": {"HSE06": 5.29, "HISS": 6.0, "TASK": 4.94, "r²SCAN": 4.5}, "−1/−2": {"HSE06": 5.73, "HISS": 6.57, "TASK": 5.23, "r²SCAN": 4.91}}, "passivated": {"+5/+4": {"HSE06": 1.13, "HISS": 1.47, "TASK": 0.28, "r²SCAN": 0.29}, "+4/+3, which are never the lowest together in HSE06": {"HSE06": 1.64, "HISS": 2.25, "TASK": 0.71, "r²SCAN": 0.74}, "+4/+2": {"HSE06": 1.64, "HISS": 2.19, "TASK": 0.64, "r²SCAN": 0.72}, "+3/+2, which are never the lowest together in HSE06": {"HSE06": 1.63, "HISS": 2.13, "TASK": 0.56, "r²SCAN": 0.7}, "+2/+1": {"HSE06": 1.87, "HISS": 2.52, "TASK": 1.16, "r²SCAN": 1.09}, "+1/0": {"HSE06": 2.4, "HISS": 2.89, "TASK": 1.44, "r²SCAN": 1.44}, "0/−1": {"HSE06": 2.45, "HISS": 3.18, "TASK": 1.75, "r²SCAN": 1.74}}}, "agreement_of_the_functionals": {"spread_of_the_binding_energy_at_mid-gap": "1.58 eV, or 47% of HSE06's binding energy", "all_give_the_reaction_with_the_elements_one_sign": true}, "bare_at_mid-gap_in_HSE06": [{"charge": "+2", "net_spin_moment_mu_B": 0, "atoms": [{"atom": "Al161", "bonds_angstrom": {"O238": 1.749, "O141": 1.793, "O271": 1.794, "O211": 1.832}, "bond_angles_degrees": [85.4, 101.5, 101.8, 106.0, 114.9, 135.3], "iao_charge": 1.34, "iao_charge_in_the_clean_stack": 1.31}, {"atom": "Hf49", "bonds_angstrom": {"O125": 2.008, "O115": 2.057, "O141": 2.07, "O139": 2.171, "O107": 2.19, "O265": 2.217}, "iao_charge": 1.65, "iao_charge_in_the_clean_stack": 1.6}, {"atom": "Al180", "bonds_angstrom": {"O253": 1.79, "O211": 1.809, "O265": 1.845, "O237": 1.845, "O137": 1.86}, "iao_charge": 1.23, "iao_charge_in_the_clean_stack": 1.2}, {"atom": "Zr42", "bonds_angstrom": {"O131": 2.012, "O130": 2.015, "O94": 2.076, "O114": 2.13, "O227": 2.14, "O107": 2.241}, "iao_charge": 1.6, "iao_charge_in_the_clean_stack": 1.64}, {"atom": "Hf48", "bonds_angstrom": {"O128": 1.951, "O145": 2.021, "O114": 2.056, "O138": 2.125, "O260": 2.356, "O108": 2.475}, "iao_charge": 1.67, "iao_charge_in_the_clean_stack": 1.69}, {"atom": "O131", "bonds_angstrom": {"Al157": 1.752, "Zr42": 2.012}, "bond_angles_degrees": [125.8], "iao_charge": -0.85, "iao_charge_in_the_clean_stack": -0.84}], "distances_across_the_defect_angstrom": {"Al161–Al180": 3.05, "Al161–Hf49": 3.31, "Hf49–Zr42": 3.59, "Hf49–Al180": 3.68, "Al180–Zr42": 4.07, "Al161–Zr42": 4.46}, "new_bonds_angstrom": {"Al153–O255": 2.24}, "broken_bonds_angstrom": {"Hf48–O131": 3.66}, "largest_move_of_a_host_atom_angstrom": {"within 5 Å": 1.45, "beyond": 0.22}, "localised_orbitals": [{"eV": 5.28, "spin": "both", "filling": 0.0, "share_on_the_near_atoms": 0.4, "largest_shares": {"Hf49": 0.18, "Zr44": 0.12, "Zr42": 0.07, "Zr33": 0.06}}], "included_correction_for_periodic_images_eV": 0.2}], "passivated_in_HSE06": [{"charge": "+5", "net_spin_moment_mu_B": 0, "atoms": [{"atom": "N286", "bonds_angstrom": {"O271": 1.21, "O253": 1.249, "Al157": 1.971}, "bond_angles_degrees": [114.9, 121.5, 123.5], "iao_charge": 0.34}, {"atom": "Hf47", "bonds_angstrom": {"O120": 1.983, "O130": 2.055, "O274": 2.074, "O137": 2.081, "O110": 2.197, "O261": 2.246}, "iao_charge": 1.62, "iao_charge_in_the_clean_stack": 1.58}, {"atom": "O253", "bonds_angstrom": {"N286": 1.249, "Al180": 1.931}, "bond_angles_degrees": [126.0], "iao_charge": -0.35, "iao_charge_in_the_clean_stack": -0.86}, {"atom": "Al151", "bonds_angstrom": {"O224": 1.71, "O208": 1.738, "O234": 1.797, "O285": 1.892}, "bond_angles_degrees": [84.1, 100.4, 111.8, 113.3, 118.1, 125.5], "iao_charge": 1.36, "iao_charge_in_the_clean_stack": 1.32}, {"atom": "O230", "bonds_angstrom": {"Al171": 1.73, "Al152": 1.929, "Al185": 1.979}, "bond_angles_degrees": [96.8, 118.9, 131.9], "iao_charge": -0.89, "iao_charge_in_the_clean_stack": -0.89}, {"atom": "Al157", "bonds_angstrom": {"O220": 1.757, "O283": 1.815, "O227": 1.83, "O131": 1.83, "N286": 1.971}, "iao_charge": 1.24, "iao_charge_in_the_clean_stack": 1.33}, {"atom": "O271", "bonds_angstrom": {"N286": 1.21, "Al161": 1.901}, "bond_angles_degrees": [127.9], "iao_charge": -0.23, "iao_charge_in_the_clean_stack": -0.9}, {"atom": "Al189", "bonds_angstrom": {"O263": 1.766, "O238": 1.774, "O277": 1.793, "O247": 1.953, "O257": 1.956}, "iao_charge": 1.35, "iao_charge_in_the_clean_stack": 1.35}], "new_bonds_angstrom": {"Hf49–O95": 2.44, "O146–Al161": 1.91, "Al153–O255": 2.07, "Al157–O227": 1.83, "Al157–N286": 1.97, "Al161–O265": 1.95, "Al170–O217": 2.22, "Al185–O230": 1.98, "Al189–O257": 1.96, "Al200–O254": 1.78, "O253–N286": 1.25, "O271–N286": 1.21}, "broken_bonds_angstrom": {"Hf47–O253": 2.84, "Al151–O230": 2.67, "Al157–O271": 2.71, "Al189–O271": 3.62, "Al200–O253": 3.13, "Al204–O257": 2.65}, "largest_move_of_a_host_atom_angstrom": {"within 5 Å": 1.46, "beyond": 0.62}, "localised_orbitals": [{"eV": 2.53, "spin": "both", "filling": 0.0, "share_on_the_near_atoms": 0.97, "largest_shares": {"N286": 0.42, "O271": 0.25, "O253": 0.2}}], "included_correction_for_periodic_images_eV": 1.33}, {"charge": "+4", "net_spin_moment_mu_B": 1, "atoms": [{"atom": "N286", "bonds_angstrom": {"O253": 1.327, "O271": 1.346, "Zr42": 2.385}, "bond_angles_degrees": [112.1, 121.5, 122.0], "iao_charge": 0.1}, {"atom": "Al151", "bonds_angstrom": {"O224": 1.711, "O208": 1.742, "O234": 1.799, "O285": 1.89}, "bond_angles_degrees": [83.8, 99.8, 112.0, 113.3, 117.3, 126.2], "iao_charge": 1.36, "iao_charge_in_the_clean_stack": 1.32}, {"atom": "O230", "bonds_angstrom": {"Al171": 1.735, "Al152": 1.927, "Al185": 1.993}, "bond_angles_degrees": [96.5, 118.3, 130.5], "iao_charge": -0.88, "iao_charge_in_the_clean_stack": -0.89}, {"atom": "Al189", "bonds_angstrom": {"O263": 1.758, "O238": 1.767, "O277": 1.794, "O257": 1.953, "O247": 1.971}, "iao_charge": 1.35, "iao_charge_in_the_clean_stack": 1.35}, {"atom": "O271", "bonds_angstrom": {"N286": 1.346, "Al157": 1.937, "Al161": 2.004}, "bond_angles_degrees": [81.7, 108.3, 168.9], "iao_charge": -0.44, "iao_charge_in_the_clean_stack": -0.9}, {"atom": "Al200", "bonds_angstrom": {"O283": 1.778, "O254": 1.81, "O261": 1.857, "O227": 1.907, "O217": 1.933}, "iao_charge": 1.27, "iao_charge_in_the_clean_stack": 1.26}, {"atom": "O253", "bonds_angstrom": {"N286": 1.327, "Al180": 1.872, "Hf47": 2.345}, "bond_angles_degrees": [97.3, 104.7, 118.2], "iao_charge": -0.43, "iao_charge_in_the_clean_stack": -0.86}, {"atom": "Al204", "bonds_angstrom": {"O226": 1.815, "O244": 1.885, "O269": 1.944, "O205": 1.954, "O214": 2.009}, "iao_charge": 1.34, "iao_charge_in_the_clean_stack": 1.3}], "new_bonds_angstrom": {"Zr42–N286": 2.38, "O146–Al161": 2.06, "Al153–O255": 2.08, "Al157–O227": 1.98, "Al161–O265": 1.97, "Al185–O230": 1.99, "Al189–O257": 1.95, "Al200–O254": 1.81, "O253–N286": 1.33, "O271–N286": 1.35}, "broken_bonds_angstrom": {"Al151–O230": 2.63, "Al189–O271": 3.93, "Al200–O253": 2.96, "Al204–O257": 2.66}, "largest_move_of_a_host_atom_angstrom": {"within 5 Å": 1.75, "beyond": 0.75}, "hirshfeld_spins": {"N286": 0.51, "O253": 0.18, "O271": 0.15}, "hyperfine_couplings_MHz": [{"atom": "N286", "isotope": "N-14", "isotropic": 41.2, "principal_values": [3.6, 5.0, 114.9]}, {"atom": "O253", "isotope": "O-17", "isotropic": -20.5, "principal_values": [-87.8, 12.2, 14.1]}, {"atom": "O271", "isotope": "O-17", "isotropic": -12.9, "principal_values": [-67.0, 12.6, 15.7]}, {"atom": "Al180", "isotope": "Al-27", "isotropic": 17.8, "principal_values": [14.7, 15.3, 23.4]}], "localised_orbitals": [{"eV": -0.4, "spin": "up", "filling": 1.0, "share_on_the_near_atoms": 0.69, "largest_shares": {"N286": 0.28, "O253": 0.15, "O271": 0.12}}, {"eV": 2.78, "spin": "down", "filling": 0.0, "share_on_the_near_atoms": 0.93, "largest_shares": {"N286": 0.47, "O253": 0.15, "O271": 0.13}}], "included_correction_for_periodic_images_eV": 0.85}, {"charge": "+3", "net_spin_moment_mu_B": 0, "atoms": [{"atom": "N286", "bonds_angstrom": {"O253": 1.436, "O131": 1.442, "Al161": 2.13, "Hf49": 2.432}, "bond_angles_degrees": [89.2, 102.5, 105.5, 109.8, 119.2, 126.2], "iao_charge": -0.17}, {"atom": "Hf48", "bonds_angstrom": {"O128": 1.954, "O145": 2.037, "O114": 2.06, "O138": 2.129, "O260": 2.332, "O108": 2.474}, "iao_charge": 1.68, "iao_charge_in_the_clean_stack": 1.69}, {"atom": "O131", "bonds_angstrom": {"N286": 1.442, "Al157": 1.794, "Zr42": 2.113}, "bond_angles_degrees": [82.7, 103.8, 133.5], "iao_charge": -0.51, "iao_charge_in_the_clean_stack": -0.84}, {"atom": "Al200", "bonds_angstrom": {"O283": 1.82, "O227": 1.854, "O254": 1.86, "O261": 1.877, "O217": 1.937}, "iao_charge": 1.27, "iao_charge_in_the_clean_stack": 1.26}, {"atom": "O253", "bonds_angstrom": {"N286": 1.436, "Al180": 1.885, "Hf47": 2.665}, "bond_angles_degrees": [85.6, 97.4, 138.0], "iao_charge": -0.56, "iao_charge_in_the_clean_stack": -0.86}], "new_bonds_angstrom": {"Hf49–N286": 2.43, "O131–N286": 1.44, "Al153–O255": 2.18, "Al161–N286": 2.13, "Al200–O254": 1.86, "O253–N286": 1.44}, "broken_bonds_angstrom": {"Hf48–O131": 3.32, "Al200–O253": 3.0}, "largest_move_of_a_host_atom_angstrom": {"within 5 Å": 1.28, "beyond": 0.27}, "localised_orbitals": [{"eV": 0.16, "spin": "both", "filling": 1.0, "share_on_the_near_atoms": 0.92, "largest_shares": {"O253": 0.33, "N286": 0.31, "O131": 0.07}}], "included_correction_for_periodic_images_eV": 0.48}, {"charge": "+2", "net_spin_moment_mu_B": 1, "atoms": [{"atom": "N286", "bonds_angstrom": {"O253": 1.344, "Al157": 2.244, "Al161": 2.286, "Zr42": 2.319}, "bond_angles_degrees": [77.1, 87.5, 108.3, 112.2, 114.6, 139.4], "iao_charge": -0.36}, {"atom": "Al200", "bonds_angstrom": {"O283": 1.819, "O227": 1.847, "O254": 1.871, "O261": 1.887, "O217": 1.928}, "iao_charge": 1.26, "iao_charge_in_the_clean_stack": 1.26}, {"atom": "O253", "bonds_angstrom": {"N286": 1.344, "Al180": 1.847, "Hf47": 2.314}, "bond_angles_degrees": [97.4, 99.6, 129.0], "iao_charge": -0.4, "iao_charge_in_the_clean_stack": -0.86}], "new_bonds_angstrom": {"Zr42–N286": 2.32, "Al153–O255": 2.17, "Al157–N286": 2.24, "Al161–N286": 2.29, "Al200–O254": 1.87, "O253–N286": 1.34}, "broken_bonds_angstrom": {"Al200–O253": 2.9}, "largest_move_of_a_host_atom_angstrom": {"within 5 Å": 0.82, "beyond": 0.22}, "hirshfeld_spins": {"N286": 0.53, "O253": 0.25}, "hyperfine_couplings_MHz": [{"atom": "O253", "isotope": "O-17", "isotropic": -32.2, "principal_values": [-124.1, 13.0, 14.6]}, {"atom": "N286", "isotope": "N-14", "isotropic": 19.1, "principal_values": [-13.3, -11.1, 81.7]}, {"atom": "Al157", "isotope": "Al-27", "isotropic": 7.1, "principal_values": [1.9, 2.0, 17.3]}, {"atom": "O131", "isotope": "O-17", "isotropic": -7.6, "principal_values": [-16.6, -3.3, -2.9]}], "localised_orbitals": [{"eV": -0.03, "spin": "up", "filling": 1.0, "share_on_the_near_atoms": 0.78, "largest_shares": {"N286": 0.34, "O253": 0.2, "O137": 0.07}}, {"eV": 0.17, "spin": "up", "filling": 1.0, "share_on_the_near_atoms": 0.8, "largest_shares": {"N286": 0.41, "O253": 0.2}}, {"eV": 0.45, "spin": "down", "filling": 1.0, "share_on_the_near_atoms": 0.91, "largest_shares": {"N286": 0.47, "O253": 0.21}}, {"eV": 2.99, "spin": "down", "filling": 0.0, "share_on_the_near_atoms": 0.94, "largest_shares": {"N286": 0.47, "O253": 0.21}}], "included_correction_for_periodic_images_eV": 0.2}, {"charge": "+1", "net_spin_moment_mu_B": 0, "atoms": [{"atom": "N286", "bonds_angstrom": {"O253": 1.501, "Al157": 2.062, "Al161": 2.193, "Zr42": 2.242, "Hf49": 2.853}, "iao_charge": -0.6}, {"atom": "Al200", "bonds_angstrom": {"O283": 1.798, "O227": 1.852, "O261": 1.881, "O254": 1.887, "O217": 1.947}, "iao_charge": 1.26, "iao_charge_in_the_clean_stack": 1.26}, {"atom": "O253", "bonds_angstrom": {"N286": 1.501, "Al180": 1.804, "Hf47": 2.231}, "bond_angles_degrees": [95.6, 97.1, 130.3], "iao_charge": -0.56, "iao_charge_in_the_clean_stack": -0.86}], "new_bonds_angstrom": {"Zr42–N286": 2.24, "Hf49–N286": 2.85, "Al157–N286": 2.06, "Al161–N286": 2.19, "Al200–O254": 1.89, "O253–N286": 1.5}, "broken_bonds_angstrom": {"Al200–O253": 2.82}, "largest_move_of_a_host_atom_angstrom": {"within 5 Å": 0.8, "beyond": 0.24}, "localised_orbitals": [{"eV": 0.51, "spin": "both", "filling": 1.0, "share_on_the_near_atoms": 0.89, "largest_shares": {"N286": 0.45, "O253": 0.19}}, {"eV": 0.83, "spin": "both", "filling": 1.0, "share_on_the_near_atoms": 0.93, "largest_shares": {"N286": 0.42, "O253": 0.25}}], "included_correction_for_periodic_images_eV": 0.03}, {"charge": "0", "net_spin_moment_mu_B": 1, "atoms": [{"atom": "N286", "bonds_angstrom": {"Al161": 2.04, "Zr42": 2.229, "Al157": 2.256, "Hf49": 2.298}, "bond_angles_degrees": [77.8, 88.2, 89.0, 98.5, 148.1, 163.3], "iao_charge": -0.72}], "new_bonds_angstrom": {"Zr42–N286": 2.23, "Hf49–N286": 2.3, "Al157–N286": 2.26, "Al161–N286": 2.04}, "largest_move_of_a_host_atom_angstrom": {"within 5 Å": 0.23, "beyond": 0.12}, "hirshfeld_spins": {"N286": 0.7}, "hyperfine_couplings_MHz": [{"atom": "N286", "isotope": "N-14", "isotropic": 23.9, "principal_values": [-13.6, -12.7, 98.1]}, {"atom": "O131", "isotope": "O-17", "isotropic": -25.0, "principal_values": [-54.2, -10.7, -10.1]}, {"atom": "O265", "isotope": "O-17", "isotropic": -11.1, "principal_values": [-21.6, -5.9, -5.8]}, {"atom": "O253", "isotope": "O-17", "isotropic": -8.7, "principal_values": [-20.2, -3.0, -3.0]}], "localised_orbitals": [{"eV": 0.34, "spin": "up", "filling": 1.0, "share_on_the_near_atoms": 0.57, "largest_shares": {"N286": 0.27, "O131": 0.17, "O224": 0.05, "O265": 0.05}}, {"eV": 0.51, "spin": "down", "filling": 1.0, "share_on_the_near_atoms": 0.85, "largest_shares": {"N286": 0.45, "O131": 0.11}}, {"eV": 3.74, "spin": "down", "filling": 0.0, "share_on_the_near_atoms": 0.93, "largest_shares": {"N286": 0.6}}], "included_correction_for_periodic_images_eV": 0.0}, {"charge": "−1", "net_spin_moment_mu_B": 0, "atoms": [{"atom": "N286", "bonds_angstrom": {"Al161": 2.036, "Zr42": 2.136, "Al180": 2.145, "Hf49": 2.152}, "bond_angles_degrees": [81.9, 89.7, 97.6, 100.7, 121.5, 152.2], "iao_charge": -0.97}], "new_bonds_angstrom": {"Zr42–N286": 2.14, "Hf49–N286": 2.15, "Al161–N286": 2.04, "Al180–N286": 2.15}, "largest_move_of_a_host_atom_angstrom": {"within 5 Å": 0.23, "beyond": 0.11}, "localised_orbitals": [{"eV": 0.54, "spin": "both", "filling": 1.0, "share_on_the_near_atoms": 0.78, "largest_shares": {"N286": 0.36, "O130": 0.12, "O211": 0.09}}, {"eV": 0.73, "spin": "both", "filling": 1.0, "share_on_the_near_atoms": 0.85, "largest_shares": {"N286": 0.49}}, {"eV": 1.22, "spin": "both", "filling": 1.0, "share_on_the_near_atoms": 0.91, "largest_shares": {"N286": 0.54, "O131": 0.08}}], "included_correction_for_periodic_images_eV": 0.06, "near_atoms_angstrom": {"N286": [-0.02, -0.18, -0.07], "Al161": [-1.08, -0.14, 1.67], "Zr42": [1.17, 0.76, -1.58], "Hf49": [-1.84, -0.53, -1.16], "Al180": [0.33, -2.2, 0.54], "Al157": [1.09, 1.47, 1.42], "O131": [0.99, 2.31, -0.14], "O141": [-2.48, 0.35, 0.59], "O211": [-0.06, -1.61, 2.19], "O271": [-0.25, 1.22, 2.51], "O265": [-1.49, -2.38, 0.09], "O253": [2.13, -1.9, 0.53], "O107": [-0.54, 0.23, -2.85], "O130": [1.53, -1.2, -2.37], "O283": [2.47, 0.41, 1.94], "O227": [3.14, 0.56, -0.61], "Al200": [3.37, -0.61, 0.75]}}], "higher_forms_with_the_passivant": {"charge +5": {"HSE06": [{"eV_higher": 0.16, "net_spin_moment_mu_B": 0, "new_bonds_angstrom": {"Zr42–N286": 2.44, "Hf49–O95": 2.44, "O146–Al161": 1.94, "Al153–O255": 2.05, "Al157–O227": 1.85, "Al157–O264": 1.97, "Al161–O265": 1.97, "Al170–O217": 2.26, "Al185–O230": 1.98, "Al189–O257": 1.97, "Al200–O254": 1.79, "O253–N286": 1.26, "O271–N286": 1.21}, "broken_bonds_angstrom": {"Al151–O230": 2.63, "Al157–O271": 3.02, "Al189–O271": 4.14, "Al200–O253": 3.06, "Al204–O257": 2.65}}], "r²SCAN": [{"eV_higher": 0.12, "net_spin_moment_mu_B": 0, "new_bonds_angstrom": {"Zr42–N286": 2.42, "Hf49–O95": 2.51, "O146–Al161": 1.95, "Al153–O255": 2.06, "Al157–O227": 1.85, "Al157–O264": 1.98, "Al161–O265": 1.98, "Al170–O217": 2.27, "Al185–O230": 2.0, "Al189–O257": 1.98, "Al200–O254": 1.79, "O253–N286": 1.28, "O271–N286": 1.23}, "broken_bonds_angstrom": {"Al151–O230": 2.54, "Al157–O271": 3.01, "Al189–O271": 4.13, "Al200–O253": 3.05, "Al204–O257": 2.64}}, {"eV_higher": 0.56, "net_spin_moment_mu_B": 0, "new_bonds_angstrom": {"Zr42–N286": 2.48, "O146–Al161": 1.91, "Al153–O255": 2.06, "Al157–O227": 1.87, "Al161–O265": 1.95, "Al189–O257": 1.98, "Al200–O254": 1.79, "O253–N286": 1.28, "O271–N286": 1.25}, "broken_bonds_angstrom": {"Al161–O271": 2.35, "Al189–O271": 3.98, "Al200–O253": 2.96, "Al204–O257": 2.59}}]}, "charge +3": {"HSE06": [{"eV_higher": 0.18, "net_spin_moment_mu_B": 2, "new_bonds_angstrom": {"Zr42–N286": 2.45, "Al153–O255": 2.13, "Al157–N286": 2.28, "Al200–O254": 1.86, "O253–N286": 1.24}, "broken_bonds_angstrom": {"Al200–O253": 2.79}}], "r²SCAN": [{"eV_higher": 0.01, "net_spin_moment_mu_B": 0, "new_bonds_angstrom": {"Hf49–N286": 2.43, "O131–N286": 1.47, "Al153–O255": 2.18, "Al161–N286": 2.12, "Al200–O254": 1.86, "O253–N286": 1.46}, "broken_bonds_angstrom": {"Hf48–O131": 3.28, "Al200–O253": 2.98}}, {"eV_higher": 0.14, "net_spin_moment_mu_B": 0, "new_bonds_angstrom": {"Zr42–N286": 2.28, "O146–Al161": 2.22, "Al153–O255": 2.1, "Al157–O227": 2.05, "Al161–O265": 2.14, "Al189–O257": 1.97, "Al200–O254": 1.83, "O253–N286": 1.48, "O271–N286": 1.46}, "broken_bonds_angstrom": {"Al189–O271": 3.85, "Al200–O253": 2.92, "Al204–O257": 2.59}}, {"eV_higher": 0.41, "net_spin_moment_mu_B": 0, "new_bonds_angstrom": {"Hf49–N286": 2.3, "O131–N286": 1.46, "O141–N286": 1.5, "Al153–O255": 2.16, "Al161–N286": 2.04, "Al170–O217": 1.92, "Al200–O254": 2.09}, "broken_bonds_angstrom": {"Hf48–O131": 3.11, "O141–Al170": 2.95, "Al200–O217": 2.54}}, {"eV_higher": 0.63, "net_spin_moment_mu_B": 0, "new_bonds_angstrom": {"Zr42–N286": 2.34, "Al153–O255": 2.12, "Al200–O254": 1.87, "O253–N286": 1.26}, "broken_bonds_angstrom": {"Al200–O253": 2.97}}, {"eV_higher": 0.77, "net_spin_moment_mu_B": 0, "new_bonds_angstrom": {"Hf49–O95": 2.29, "Hf49–N286": 2.19, "O141–N286": 1.52, "Al153–O255": 2.12, "Al161–N286": 2.0, "O265–N286": 1.49}, "broken_bonds_angstrom": {"Zr43–O265": 2.85}}]}, "charge +2": {"r²SCAN": [{"eV_higher": 0.09, "net_spin_moment_mu_B": 1, "new_bonds_angstrom": {"Zr42–O253": 2.29, "Hf47–N286": 2.28, "Al153–O255": 2.17, "Al157–O253": 2.06, "Al180–N286": 1.89, "Al200–O254": 1.88, "O253–N286": 1.39}, "broken_bonds_angstrom": {"Hf47–O253": 3.35, "Al180–O253": 2.52, "Al200–O253": 3.31}}, {"eV_higher": 0.41, "net_spin_moment_mu_B": 1, "new_bonds_angstrom": {"Zr42–O253": 2.19, "Hf49–N286": 2.24, "Al153–O255": 2.21, "Al157–O253": 2.08, "Al161–N286": 1.96, "Al200–O254": 1.85, "O253–N286": 1.35}, "broken_bonds_angstrom": {"Hf47–O253": 3.18, "Al180–O253": 2.68, "Al200–O253": 2.95}}, {"eV_higher": 0.71, "net_spin_moment_mu_B": 1, "new_bonds_angstrom": {"Hf49–N286": 2.12, "O141–N286": 1.38, "Al153–O255": 2.14, "Al161–N286": 1.88}, "broken_bonds_angstrom": {"O141–Al161": 2.66}}, {"eV_higher": 0.85, "net_spin_moment_mu_B": 1, "new_bonds_angstrom": {"Zr42–N286": 2.53, "Hf49–N286": 2.2, "Al153–O255": 2.13, "Al161–N286": 2.09, "O265–N286": 1.42}, "broken_bonds_angstrom": {"Al188–O265": 2.93}}]}, "charge +1": {"HSE06": [{"eV_higher": 0.08, "net_spin_moment_mu_B": 0, "new_bonds_angstrom": {"Zr42–N286": 2.19, "Hf49–N286": 2.35, "O131–N286": 1.55, "Al161–N286": 2.13}}], "r²SCAN": [{"eV_higher": 0.08, "net_spin_moment_mu_B": 0, "new_bonds_angstrom": {"Zr42–N286": 2.2, "Hf49–N286": 2.38, "O131–N286": 1.6, "Al161–N286": 2.13}}, {"eV_higher": 0.24, "net_spin_moment_mu_B": 0, "new_bonds_angstrom": {"Zr42–N286": 2.12, "Hf49–N286": 2.24, "O130–N286": 1.54, "Al180–N286": 2.06}}, {"eV_higher": 0.69, "net_spin_moment_mu_B": 0, "new_bonds_angstrom": {"Zr42–N286": 2.83, "Hf49–N286": 2.12, "Al153–O255": 2.2, "Al161–N286": 1.98, "Al180–N286": 1.96, "O265–N286": 1.63}}, {"eV_higher": 0.71, "net_spin_moment_mu_B": 2, "new_bonds_angstrom": {"Zr42–N286": 2.4, "Hf49–N286": 2.32, "Al153–O255": 2.21, "Al161–N286": 2.03}}, {"eV_higher": 1.37, "net_spin_moment_mu_B": 0, "new_bonds_angstrom": {"Zr42–N286": 2.68, "Hf49–N286": 2.06, "O141–N286": 1.65, "Al153–O255": 2.2, "Al161–N286": 1.9}}]}, "charge 0": {"r²SCAN": [{"eV_higher": 0.83, "net_spin_moment_mu_B": 1, "new_bonds_angstrom": {"Zr42–N286": 2.32, "Hf49–N286": 2.32, "Al157–N286": 2.14, "Al158–O238": 2.06, "Al161–O262": 1.93, "Al161–N286": 2.05}, "broken_bonds_angstrom": {"Hf50–O140": 3.07, "Al161–O211": 3.08}}]}, "charge −1": {"r²SCAN": [{"eV_higher": 0.31, "net_spin_moment_mu_B": 0, "new_bonds_angstrom": {"Zr42–N286": 2.17, "Hf49–N286": 2.1, "Al155–O265": 2.07, "Al161–N286": 2.02, "Al180–N286": 2.09}, "broken_bonds_angstrom": {"Hf49–O265": 3.12}}, {"eV_higher": 0.81, "net_spin_moment_mu_B": 0, "new_bonds_angstrom": {"Zr42–N286": 2.13, "Hf49–N286": 2.16, "O131–Al165": 2.0, "Al157–N286": 2.18, "Al158–O238": 2.03, "Al161–O262": 1.95, "Al161–N286": 2.01}, "broken_bonds_angstrom": {"Hf50–O140": 3.08, "Al161–O211": 3.08}}, {"eV_higher": 1.42, "net_spin_moment_mu_B": 0, "new_bonds_angstrom": {"Zr42–N286": 2.26, "Hf49–N286": 2.45, "Al161–N286": 2.12, "Al180–N286": 2.2, "Al192–O253": 2.21, "Al200–N286": 2.0}, "broken_bonds_angstrom": {"Al200–O217": 3.28, "Al200–O261": 2.98}}]}}, "run_times": ["r²SCAN relaxation in our DFT code, 15 runs (284 to 285 atoms): 88 to 723 s each on 16 vCPUs (AMD EPYC).", "search of the defect's forms with the learned potential PET-MAD, 4 runs (284 to 285 atoms): 157 to 492 s each on 16 vCPUs (AMD EPYC, Intel Xeon).", "r²SCAN single point with a search for lower states in our DFT code, 6 runs (284 to 285 atoms): 318 to 1,450 s each on 16 vCPUs (AMD EPYC).", "r²SCAN rough single points on the proposed forms in our DFT code, 8 runs (284 to 285 atoms): 57 to 640 s each on 16 vCPUs (AMD EPYC, AMD EPYC 9755, Intel Xeon 6975P-C, Intel Xeon Platinum 8259CL, Intel Xeon Platinum 8375C).", "relaxations with a learned potential, and not DFT, 21 runs (284 to 285 atoms): 5 to 17 s each on one shared H100.", "HSE06 relaxation in our DFT code, 5 runs (284 to 285 atoms): 541 to 881 s each on 16 vCPUs (AMD EPYC).", "HSE06 single point with a search for lower states in our DFT code, 5 runs (284 to 285 atoms): 48 to 193 s each on one H200.", "HSE06 relaxation in our DFT code, 2 runs (284 atoms): 29 to 34 s each on one H200.", "HSE06 single point with a search for lower states in our DFT code, 8 runs (284 to 285 atoms): 54 to 71 s each on one H100.", "HISS single point with a search for lower states in our DFT code, 6 runs (284 to 285 atoms): 72 to 125 s each on one H200.", "TASK single point with a search for lower states in our DFT code, 6 runs (284 to 285 atoms): 287 to 2,420 s each on 16 vCPUs (AMD EPYC).", "r²SCAN relaxation in our DFT code, 68 runs (285 atoms): 13 to 52 s each on one H100.", "r²SCAN single point with a search for lower states in our DFT code, 7 runs (285 atoms): 17 to 35 s each on one H100.", "HSE06 relaxation in our DFT code, 11 runs (285 atoms): 20 to 39 s each on one H100.", "HISS single point with a search for lower states in our DFT code, 7 runs (285 atoms): 65 to 78 s each on one H100.", "TASK single point with a search for lower states in our DFT code, 7 runs (285 atoms): 17 to 18 s each on one H100."]}